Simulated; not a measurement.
{"formula": "Ca2Cu4Sn3Ge", "space_group": "P-4m2", "property": "electric field gradients and quadrupole couplings", "method": {"name": "r²SCAN", "program": "dft", "known_error": "In our tests on 74 crystals, 83 quadrupole couplings of various elements lay typically 10% from the measured ones, and within 25% four times in five, though small ones can be far off."}, "notes": ["The gradients are for atoms at rest. Vzz is the tensor's principal value of largest size. A coupling is the size of eQVzz/h, for the isotope's tabulated quadrupole moment Q (Stone, IAEA, INDC(NDS)-0833, 2021). A site's number counts its element's sites in the structure's order.", "Spin–orbit coupling is left out, which can move the gradients at and beside Sn. In our tests it moved some heavy elements' by next to nothing, and Bi's in Bi₂Se₃ by over half."], "caution": "Some of these results are doubtful; see the notes after them.", "values": {"sites": {"Ca": {"Vzz_1e21_V_per_m2": 0.97, "asymmetry": 0.17, "isotope": "43Ca", "quadrupole_coupling_size_MHz": 0.959, "highest_NQR_line_MHz": 0.205}, "Cu1": {"Vzz_1e21_V_per_m2": -0.13, "asymmetry": 0.0, "Vzz_axis": "along c", "isotope": "63Cu", "quadrupole_coupling_size_MHz": 0.696, "highest_NQR_line_MHz": 0.348}, "Cu2": {"Vzz_1e21_V_per_m2": -0.18, "asymmetry": 0.0, "Vzz_axis": "along c", "isotope": "63Cu", "quadrupole_coupling_size_MHz": 0.973, "highest_NQR_line_MHz": 0.487}, "Cu3": {"Vzz_1e21_V_per_m2": -0.99, "asymmetry": 0.39, "Vzz_axis": "along c (towards a neighbouring Sn)", "isotope": "63Cu", "quadrupole_coupling_size_MHz": 5.27, "highest_NQR_line_MHz": 2.7}, "Sn1": {"Vzz_1e21_V_per_m2": -14.7, "asymmetry": 0.0}, "Sn2": {"Vzz_1e21_V_per_m2": null}, "Ge": {"Vzz_1e21_V_per_m2": -8.44, "asymmetry": 0.0, "isotope": "73Ge", "quadrupole_coupling_size_MHz": 40.0, "highest_NQR_line_MHz": 6.66}}}, "structure": {"cell": {"a": 4.337, "c": 10.7}, "sites": [["Ca", "2g", 0, 0.5, 0.248], ["Cu", "1a", 0, 0, 0], ["Cu", "1b", 0.5, 0.5, 0], ["Cu", "2g", 0, 0.5, 0.63], ["Sn", "1c", 0.5, 0.5, 0.5], ["Sn", "2g", 0, 0.5, 0.8676], ["Ge", "1d", 0, 0, 0.5]], "relaxed_in": "r²SCAN", "starting_structure": "a calculated one from the Alexandria database"}, "ground_state": {"method": "r²SCAN", "program": "dft", "energy_above_hull_meV_per_atom": 58, "magnetic_order": "none"}, "notes_on_the_results": {"notes": ["In 10²¹ V/m², Vzz comes out as −0.42 (asymmetry 0.49) at Sn2. That isn't given as a value, since it changes much with the k-points.", "At Cu1, a coarser mesh of k-points changes the gradient by 20%.", "At Cu3, a coarser mesh of k-points changes the gradient by 13%.", "By Löwdin's projections, Cu1's d orbitals hold 9.74 electrons, and dxy + dx²−y² − (dxz + dyz)/2 − dz² is +0.01, with z along the axis of Vzz; Cu2's d orbitals hold 9.74 electrons, and dxy + dx²−y² − (dxz + dyz)/2 − dz² is +0.01, with z along the axis of Vzz; Cu3's d orbitals hold 9.72 electrons, and dxy + dx²−y² − (dxz + dyz)/2 − dz² is −0.01, with z along the axis of Vzz. These counts move charge from anions to cations, so they compare only between sites with like neighbours, and to about 0.03 electron. A positive imbalance makes Vzz more positive, but uneven p orbitals, which aren't counted, often outweigh it.", "At Ca, Sn1 and Ge, a coarser mesh of k-points may change the gradient by up to a quarter, or by 0.04 × 10²¹ V/m² where it is small."]}, "run_times": {"this_property": ["r²SCAN single point with electric field gradients, 2 runs (10 atoms): 21 s (968 k-points) and 38 s (1,960 k-points) on 16 vCPUs (AMD EPYC).", "r²SCAN single point (10 atoms, 432 k-points): 56 s on 4 vCPUs (AMD EPYC).", "Together these used 19 vCPU-minutes."]}}